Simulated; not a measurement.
{"formula": "La2OS2", "space_group": "P2_1/c", "property": "Seebeck coefficient against doping and temperature", "of": {"carriers": "holes"}, "method": {"name": "Boltzmann equation at a constant relaxation time, on HSE06's bands with spin–orbit coupling, as our own script fitted them to its levels and r²SCAN's", "program": "The DFT code and BoltzTraP2 26.3.1", "known_error": "In our only tests with gaps over 1 eV in r²SCAN, on three oxides and TiCoSb, whose gaps reach 2.2 eV, it fell short of all 14 measured coefficients, typically by a third. Our checks add no k-points between the lines that a note describes, so a value can occasionally be off by several times what they show, above all where many bands cross near an edge, as in a supercell."}, "notes": ["Each mass is that of one parabolic band with as many holes and the same conductivity or Seebeck coefficient.", "While one sign of carrier conducts, the coefficient depends on how the relaxation time changes with energy, and not on its length. The second set of values has scattering in proportion to the density of states, which in doped crystals missed measurements by more, nearly always falling short, and sometimes had the wrong sign.", "The highest power factor is sought among the dopings of 10¹⁷ to 10²¹ per cm³ that give the coefficient the carriers' own sign, and leave the Fermi level within 0.5 eV of the gap.", "Doping only moves the Fermi level in the static crystal's bands, which is crude at 10²¹ per cm³. Phonon drag and polarons are left out, and whether the crystal can be so doped or so heated isn't calculated.", "The remaining notes are on the crystal's structure and ground state.", "The gap in r²SCAN is typically 20 to 30% too narrow, by our tests."], "caution": "Some of these results are doubtful; see the notes after them.", "structure": {"cell": {"a": 8.712, "b": 7.338, "c": 7.202, "beta": 98.09}, "sites": [["La", "4e", 0.083, 0.1306, 0.3098], ["La", "4e", 0.3606, 0.5558, 0.2474], ["O", "4e", 0.117, 0.0876, 0.65], ["S", "4e", 0.1717, 0.6522, 0.554], ["S", "4e", 0.421, 0.2269, 0.4731]], "relaxed_in": "r²SCAN", "starting_structure": "a calculated one from the Materials Project"}, "values": {"net_doping_per_cm3": [1e+18, 1e+19, 1e+20, 1e+21], "seebeck_coefficient_microvolt_per_K": {"300 K": [583, 386, 195, 37], "600 K": [656, 458, 261, 83], "900 K": [702, 503, 306, 124]}, "seebeck_coefficient_with_scattering_by_density_of_states_microvolt_per_K": {"300 K": [528, 332, 157, 14], "600 K": [618, 420, 225, 43], "900 K": [660, 461, 264, 73]}, "seebeck_coefficient_by_axis_microvolt_per_K": {"best conducting": {"300 K": [584, 386, 194, 32], "600 K": [651, 452, 255, 70], "900 K": [690, 492, 294, 105]}, "second": {"300 K": [588, 391, 203, 53], "600 K": [675, 477, 282, 111], "900 K": [730, 532, 336, 157]}, "third": {"300 K": [548, 352, 172, 86], "600 K": [698, 500, 314, 196], "900 K": [805, 607, 414, 241]}}, "conductivity_over_relaxation_time_1e18_per_ohm_m_s": {"300 K": [0.023, 0.23, 2.1, 14], "600 K": [0.018, 0.18, 1.7, 13], "900 K": [0.014, 0.14, 1.4, 11]}, "conductivity_over_relaxation_time_by_axis_1e18_per_ohm_m_s": {"best conducting": {"300 K": [0.057, 0.57, 5.4, 34], "600 K": [0.044, 0.44, 4.2, 29], "900 K": [0.034, 0.33, 3.2, 24]}, "second": {"300 K": [0.0096, 0.095, 0.9, 7.5], "600 K": [0.0083, 0.082, 0.81, 7.1], "900 K": [0.0073, 0.073, 0.72, 6.5]}, "third": {"300 K": [0.0019, 0.019, 0.15, 1.1], "600 K": [0.0014, 0.014, 0.14, 1.5], "900 K": [0.0016, 0.016, 0.16, 1.9]}}, "fermi_level_below_the_valence_band_top_eV": {"300 K": [-0.11, -0.05, 0.02, 0.16], "600 K": [-0.28, -0.16, -0.04, 0.14], "900 K": [-0.48, -0.3, -0.11, 0.11]}, "conductivity_mass_in_electron_masses": {"300 K": [1.2, 1.2, 1.3, 2.0], "600 K": [1.6, 1.6, 1.6, 2.2], "900 K": [2.0, 2.0, 2.0, 2.6]}, "seebeck_mass_in_electron_masses": {"300 K": [2.0, 2.0, 2.0, 1.2], "600 K": [1.8, 1.8, 1.7, 1.4], "900 K": [1.7, 1.7, 1.7, 1.6]}, "highest_power_factor_over_relaxation_time_1e10_W_per_m_K2_s": {"300 K": 8.4, "600 K": 14, "900 K": 19}, "doping_at_that_power_factor_per_cm3": {"300 K": 1e+20, "600 K": 3e+20, "900 K": 5e+20}, "seebeck_coefficient_at_that_power_factor_microvolt_per_K": {"300 K": 168, "600 K": 178, "900 K": 180}, "gap_of_these_bands_eV": 3.32}, "ground_state": {"method": "r²SCAN", "program": "dft", "energy_above_hull_meV_per_atom": 0, "magnetic_order": "none"}, "notes_on_the_results": {"notes": ["The bands are r²SCAN's, corrected by a fit to HSE06's own levels at 36 k-points. Near the edges the fit misses a point that is left out of it by about 3 meV, on average.", "The bands have a gap of 3.32 eV, against a gap of 2.74 eV in r²SCAN with spin–orbit coupling. HSE06 places f bands only roughly, so these results would be unreliable if the narrow f bands of La lay near a band edge, which this calculation doesn't tell.", "Within 0.3 eV of their top, the valence bands have maxima at Γ (one valley).", "The sums count the calculated bands' states within 1.2 eV of the band edges, with BoltzTraP2's limit on the Fermi function's argument (fd._FD_XMAX) set to 60. For the second set, our script finds the mean squared velocity at each energy in bins of 0.005 meV, on up to eight randomly shifted k-meshes.", "BoltzTraP2 interpolated the bands from 994 k-points that symmetry leaves distinct, and misses further points near the edges by about 1 meV. The crystal's lattice planes lie up to 8.6 Å apart, so each k-point near a band edge was put on a line of 16 across the zone, at right angles to those planes. As a check, the sums were repeated with lines of half as many, and with a Fourier series that is smoother from one line to the next, each time with other random shifts. That changes the given tables of Seebeck coefficients and conductivities by 3% or less, with a coefficient's size taken as at least 86 μV/K and at most 500.", "The values without an axis are for grains of all orientations side by side. In so low a symmetry the axes are the conductivity's principal ones, which are found anew at each doping and temperature. It can conduct under 5% as well along the third as it does at best, so the coefficient there is of little use.", "The remaining notes are on the crystal's structure and ground state.", "Learned potentials relaxed some other structures of this formula and put them higher, and DFT didn't calculate them, so one may still be lower."]}, "run_times": {"this_property": ["r²SCAN+SOC single point with band energies, 8 runs (20 atoms, 24 k-points): from 32 s (bands at 5 k-points) to 86 s (bands at 79 k-points) on 16 vCPUs, summing to 6.7 min.", "Gaussian-process model of a hybrid's correction to the bands, 3 runs: 2 to 3 s each on 4 vCPUs (Intel Xeon), summing to 7 s.", "HSE06+SOC single point with band energies, 3 runs (20 atoms, 12 k-points, light settings): from 85 s (bands at 12 k-points) to 3.5 min (bands at 9 k-points) on 32 vCPUs, summing to 7.9 min.", "r²SCAN+SOC single point with band energies, 9 runs (20 atoms, 24 k-points): from 1.9 min (bands at 76 k-points) to 4.5 min (bands at 77 k-points) on 16 vCPUs (Intel Xeon), summing to 23 min.", "BoltzTraP2, band interpolation and Boltzmann transport, 3 runs (20 atoms, 17 bands): from 26 s (501 irreducible k-points) to 28 s (994 irreducible k-points) on 4 vCPUs (Intel Xeon), summing to 80 s.", "BoltzTraP2, band interpolation and search for valleys (20 atoms, 17 bands, 309 irreducible k-points): 4 s on 4 vCPUs (Intel Xeon).", "Together these used 12 vCPU-hours."]}}